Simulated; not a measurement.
{"step": "Al(C2H5)F2* → Al(C2H5)F* + F*", "face": "Al₃Ta(110)", "about": "Part of a network of reactions for the thermal atomic layer deposition of Al3Ta on itself. The slab was cut from the crystal at rev-vdW-DF2's lattice (a = 3.846, c = 8.550 Å), and is 8.1 Å thick, with its lowest 57% of atoms held and Al outermost. In rev-vdW-DF2 it had the lowest surface energy of 23 endings of 9 low-index faces that aren't polar, each in its smallest cell, at chemical potentials midway between those of the film's equilibria with its two neighbouring solids. In rev-vdW-DF2's tests of this slab with Cl, CO and an adatom, a finer k-mesh than the energies' moved an energy of adsorption by up to 0.01 eV (0.7%), a wider cell (where the site was the same) by 0.01 eV (0.6%), and more held layers by 0.04 eV (2.3%), where the percentages are of those energies' mean size.", "method": "Plane-wave PAW DFT in our DFT code. rev-vdW-DF2 made the structures and vibrations, from starts that learned potentials proposed, and r²SCAN+rVV10, optB88-vdW and RPBE are single points on those structures. optB88-vdW is close kin to rev-vdW-DF2, so their agreement shows little, and RPBE has no dispersion, so it binds large fragments too weakly. A star marks what is adsorbed. Each fragment is alone in its cell on a clean face, where a film that grows is crowded and rough. Energies are electronic, with no zero-point energy unless they say so. The slab is Al66Ta18, with its lowest 48 atoms held, in a cell of 1.40 nm² by 27.5 Å, with a dipole correction. Its k-mesh is 2×2 shifted for structures and 3×3 for energies, which are extrapolated from a Gaussian smearing of 0.2 eV. Each energy had a search for lower electronic states. rev-vdW-DF2's also tested for a magnet, and the other methods have spin only where it found one. Wavenumbers are with the slab held still, so by the reduced mass the stretch of a bond to one of its atoms is too low, by up to about half where that atom is much the lighter. Reactants and products are each at their lowest found, and apart, from runs that aren't among those timed here. Free molecules and solids were relaxed in rev-vdW-DF2 too, in cells and meshes of their own, and each method has one cutoff for them and the slab. Atoms count as bonded within 1.22 times the sum of their covalent radii plus 0.1 Å, and hollows of different stacking aren't told apart.", "search": "The learned potential PET-MAD began 18 scans and 40 guesses with the bonds half made, and refined the lowest, which it also tried at 24 other places. Another learned potential climbed from 32 copies of the lowest tops. DFT tried 4 of the lowest paths, and a lower one may exist. Moves between sites and conformers are taken to be faster than the step. One calculator jumped between all these structures, which is the likely cause of any warning on its trajectory's energy.", "known_errors": ["Against 15 barriers of small molecules on Ru, Rh, Ir and NiAl, derived from measurements (three are those of functionals that match molecular beams, one of them RPBE), the mean absolute error was 0.41 eV (46% of the mean size) in rev-vdW-DF2, 0.50 (55%) in r²SCAN+rVV10, 0.35 (39%) in optB88-vdW and 0.16 (18%) in RPBE. On average rev-vdW-DF2 put the 7 from the gas 0.56 eV (77%) too low, the 5 splittings on the surface 0.29 eV (31%) too low and the 3 recombinations 0.28 eV (22%) too high. In rev-vdW-DF2, 29 differences between them of over 0.2 eV (0.87 on average) were 58% off, and 86% had the right sign. So rev-vdW-DF2 missed our pass mark (0.2 eV and 25%, with differences under 50% off and 85% right in sign). RPBE met it. Trends between faces are barely tested. No measured case had a halogen, a precursor or a large ligand, or was on Mo or a silicide.", "In all 26 whole reactions that were checked against tabulated enthalpies (of metal halides, carbonyls and RuO₄), all four methods put the way from the gaseous precursor to the film too far uphill, by a mean 1.6 to 1.9 eV a molecule (47% to 57% of the mean size). Their spread doesn't show this error, and how it's shared among the steps is unknown.", "A random 162 steps were searched again on PET-MAD alone, about three times as hard and from another seed. In rev-vdW-DF2 its top was over 0.1 eV lower (about 14% of a typical barrier) in 24, and that much higher in 11. Only 10 of the lower ones were converged saddles that lead to the products, and those were at most 0.5 eV lower.", "As a test of the program alone, VASP made r²SCAN+rVV10 single points on the same structures for 1099 steps of smaller fragments without spin. Its barriers differed from our DFT code's by a mean 0.004 eV (0.6% of their mean size), and by at most 0.03."], "outcome": "The top is a saddle that was converged on DFT's forces, with a negative curvature along its mode. DFT relaxations from its two sides gave the structures before and after it. Those could stop at 0.05 eV/Å, so either may be a shelf and no true minimum.", "top_above_the_reactants_eV": {"rev-vdW-DF2": 0.66, "r²SCAN+rVV10": 0.76, "optB88-vdW": 0.68, "RPBE": 0.58, "range": "0.18 eV, 27% of their mean size (0.10 eV without RPBE)"}, "top_above_the_free_molecule_eV": {"rev-vdW-DF2": -1.5, "r²SCAN+rVV10": -1.69, "optB88-vdW": -1.52, "RPBE": -0.77, "range": "0.92 eV, 67% of their mean size (0.19 eV without RPBE)", "signs": "agree"}, "reaction_energy_eV": {"rev-vdW-DF2": 0.73, "r²SCAN+rVV10": 0.81, "optB88-vdW": 0.75, "RPBE": 0.65, "range": "0.16 eV, 22% of their mean size (0.08 eV without RPBE)", "signs": "agree"}, "rates": {"about": "By transition-state theory, at kT/h over the highest in free energy of the top and the two sides, with no tunnelling, diffusion or count of equivalent paths. Where two fragments meet, a constant is per site, and is to be multiplied by both coverages. The adsorbate's atoms vibrate harmonically on a rigid slab, with imaginary modes and those under 50 cm⁻¹ raised to that, which understates the entropy of what is loosely bound.", "°C": [200, 300, 400], "forward": {"rev-vdW-DF2_zero_point_change_to_the_top_eV": -0.02, "rev-vdW-DF2_prefactor_over_the_top_at_300_°C_per_s": "1.6e+13", "log10_rate_constant_per_s": {"rev-vdW-DF2": [5.8, 7.3, 8.3], "r²SCAN+rVV10": [4.9, 6.5, 7.6], "optB88-vdW": [5.5, 7.0, 8.1], "RPBE": [6.7, 7.9, 8.9], "range": [1.8, 1.4, 1.3], "range_without_RPBE": [0.9, 0.8, 0.7]}}, "backward": "In every method its free energy only falls, so it's at the theory's ceiling of kT/h, about 1e13 per s.", "from_the_gas": {"about": "Of an ideal gas that is trapped at every collision, and then either leaves or takes this step, on 15 sites a nm².", "collisions_per_site_and_s_at_10_Pa": [8300.0, 7600.0, 7000.0], "log10_chance_per_collision": {"rev-vdW-DF2": [0.0, 0.0, 0.0], "r²SCAN+rVV10": [0.0, 0.0, 0.0], "optB88-vdW": [0.0, 0.0, 0.0], "RPBE": [0.0, 0.0, -0.1], "range": [0.0, 0.0, 0.1], "range_without_RPBE": [0.0, 0.0, 0.0]}}}, "in_rev-vdW-DF2": {"apart": {"Al(C2H5)F2*": "Al to 4 Al and 1 Ta; F to 1 Al (×2)", "Al(C2H5)F*": "Al to 4 Al and 1 Ta; F to 1 Al", "F*": "F to 2 Al"}, "along_the_path": {"before": {"eV_against_the_top_on_the_structures_mesh": -0.64, "parting_Al1–F9_Å": 1.86, "bonded": "Al to 4 Al and 1 Ta; F to 1 Al (×2)"}, "top": {"eV_against_the_top_on_the_structures_mesh": 0.0, "parting_Al1–F9_Å": 2.64, "bonded": "Al to 4 Al and 1 Ta; F to 2 Al; F to 1 Al"}, "after": {"eV_against_the_top_on_the_structures_mesh": -0.05, "parting_Al1–F9_Å": 2.85, "bonded": "Al to 4 Al and 1 Ta; F to 2 Al; F to 1 Al"}}, "at_the_top": {"bonds_to_the_slab_Å": {"Al1–Ta(s)": [2.69], "Al1–Al(s)": [2.82, 2.85, 3.06, 3.12], "F9–Al(s)": [1.82, 2.3], "F10–Al(s)": [1.89]}, "own_bonds_Å": {"Al1–C2": 1.97, "C2–C5": 1.54, "Al1–F10": 1.88}, "bader_charge_e": "not given, as its basins were doubtful", "work_function_eV": {"clean": 4.01, "with_it": 4.14}, "d_band_centre_of_the_bonded_atoms_when_clean_eV": 0.47, "largest_move_of_a_slab_atom_Å": 0.13, "wavenumbers_cm-1": "105i 33 60 71 106 130 142 153 200 233 274 332 411 430 596 601 900 934 979 1173 1210 1363 1385 1444 1455 2906 2913 2941 2968 2989", "structure_Å": "Al1 0.00 0.00 1.45; C2 -0.94 -0.26 3.16; H3 -1.80 -0.93 2.98; H4 -0.26 -0.83 3.82; C5 -1.39 1.04 3.84; H6 -0.54 1.70 4.04; H7 -2.10 1.61 3.20; H8 -1.90 0.85 4.79; F9 0.39 -2.61 1.55; F10 1.27 1.32 1.86; Ta(s) 0.05 -0.19 -1.23; Al(s) 1.47 -2.40 0.10; Al(s) -1.34 2.00 -0.09; Al(s) -1.31 -2.36 0.01; Al(s) 1.49 1.98 0.10"}}, "notes": ["No barrier was sought between the gas and its adsorbed state.", "In rev-vdW-DF2, r²SCAN+rVV10, optB88-vdW, RPBE the top lies below the reactants or the products, so the barrier is only the rise to the higher of those."], "run_times": ["a search for a fragment's poses with the learned potential PET-MAD (94 atoms): 505 s on 16 vCPUs (AMD EPYC).", "a search for a step's saddles with the learned potential PET-MAD (94 atoms): 641 s on 16 vCPUs (AMD EPYC).", "rev-vdW-DF2 search for a saddle and its ends in our DFT code, with the learned potential PET-MAD choosing the steps, 2 runs (94 atoms): 494 to 1,613 s each on 16 vCPUs (Intel Xeon).", "rev-vdW-DF2 relaxation of a slab in our DFT code (84 atoms): 35 s on 16 vCPUs (AMD EPYC).", "rev-vdW-DF2 single point on a slab in our DFT code, with a search for lower electronic states, 3 runs (84 to 94 atoms): 17 to 929 s each on 16 vCPUs (AMD EPYC, Intel Xeon).", "r²SCAN+rVV10 single point on a slab in our DFT code, with a search for lower electronic states, 2 runs (84 to 94 atoms): 101 to 347 s each on 16 vCPUs (AMD EPYC, Intel Xeon).", "optB88-vdW single point on a slab in our DFT code, with a search for lower electronic states, 2 runs (84 to 94 atoms): 38 to 71 s each on 16 vCPUs (AMD EPYC).", "RPBE single point on a slab in our DFT code, with a search for lower electronic states, 2 runs (84 to 94 atoms): 43 to 157 s each on 16 vCPUs (AMD EPYC, Intel Xeon).", "searches for saddles and their ends with a learned potential, and not DFT (94 atoms): 25 s on one shared H100.", "rev-vdW-DF2 force constants of an adsorbate by finite differences in our DFT code, 2 runs (94 atoms): 570 to 1,589 s each on 16 vCPUs (AMD EPYC, Intel Xeon)."]}